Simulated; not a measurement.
{"formula": "Na2ScPuO6", "space_group": "R-3", "property": "relaxed structure and formation energy", "method": {"name": "r²SCAN", "program": "dft", "known_error": "On compounds of Pa to Cm in our tests, with or without rVV10, it missed over 50 measured formation enthalpies by 0.07 to 0.08 eV per atom and 147 volumes by 2.2% on average."}, "notes": ["A learned potential took the relaxation's first steps, and DFT finished it. No distortion of lower symmetry was looked for, except any that an order of spins or orbitals brings, so the crystal may be unstable against one.", "The values with spin–orbit coupling rest on a further run, with no atom moved and the spins started along c. All the others leave it out. With Pa to Cm we haven't tested the coupling's effect on the formation energy against measurement, and it can differ much between functionals and between programs.", "The hull is built from a list of measured and predicted phases of these elements, in the same method. Most of those were relaxed by a learned potential and then loosely by DFT, which in a few left the potential's cell as it was.", "In our tests the cohesive energies of 22 transition metals missed by 0.4 eV per atom on average, and a compound carries its elements' errors in proportion.", "In our tests the cohesive energies of Th to Cm missed by up to 1 eV per atom.", "The density takes Pu's mass number as 244.", "Through its 9 O, Na shares faces with 1 Sc and 1 Pu, edges with 6 Na, 3 Sc and 3 Pu, and corners with 6 Na. Through its 6 O, Sc shares faces with 2 Na, edges with 6 Na, and corners with 6 Pu. Through its 6 O, Pu shares faces with 2 Na, edges with 6 Na, and corners with 6 Sc.", "The formation energy is relative to bcc Na, hcp Sc (ferromagnetic in r²SCAN, unlike the real metal; the moments lower that metal by about 40 meV per Sc atom), distorted δ-Pu (not its usual form, antiferromagnetic in r²SCAN, unlike the real metal) and O₂ molecules.", "Our list of phases has no other structure of this formula, so none was compared.", "A partly filled 5f shell has several states in r²SCAN, and a calculation can end in one that is up to 0.1 eV per atom above the lowest, with another gap and another ranking of the magnetic orders.", "The moments on plutonium are the spins alone, without the orbital moment, which opposes the spin and is usually as large or larger. The real moments on plutonium, and their order, may be quite different, or they may vanish.", "Plutonium has no stable isotope, so this crystal is radioactive.", "Its gap is called direct or indirect in the zone of the magnetic cell, which is twice as large as the crystal's primitive cell and folds its bands. r²SCAN puts the filled 5f levels of plutonium too high and the empty ones too low, so the real gap may be much wider than r²SCAN's, as it was by 1.5 to 2 eV in our tests of three dioxides.", "With spin–orbit coupling a gap in r²SCAN is usually too narrow, so it needn't be nearer the real one than the gap without.", "r²SCAN can choose the wrong magnetic order, or give one to a crystal that really has none."], "structure": {"cell": {"a": 5.623, "c": 13.9}, "sites": [["Na", "6c", 0, 0, 0.2531], ["Sc", "3a", 0, 0, 0], ["Pu", "3b", 0, 0, 0.5], ["O", "18f", 0.0105, 0.4244, 0.2487]], "relaxed_in": "r²SCAN", "before_relaxation": {"source": "a calculated one from the Alexandria database", "space_group": "R-3", "cell": {"a": 5.685, "c": 14.086}, "sites": [["Na", "6c", 0, 0, 0.2525], ["Sc", "3a", 0, 0, 0], ["Pu", "3b", 0, 0, 0.5], ["O", "18f", 0.0099, 0.4279, 0.2486]]}}, "values": {"formation_energy_eV_per_atom": -2.658, "energy_above_hull_meV_per_atom": 33, "cohesive_energy_eV_per_atom": 5.3, "band_gap_eV": 1.99, "gap_is_direct": false, "least_direct_gap_eV": 2.08, "density_g_per_cm3": 5.64, "volume_Å3_per_atom": 12.69, "magnetic_order": "antiferromagnetic", "kind_of_order_is_decided_in_this_method": true, "net_moment_μB_per_formula_unit": 0.0, "formation_energy_with_spin_orbit_eV_per_atom": -2.725, "band_gap_with_spin_orbit_eV": 1.64, "dimensions_of_bonding": 3, "is_polar": false, "nearest_neighbours_Å": {"Pu–O": 1.99, "Sc–O": 2.1, "Na–O": 2.36}, "neighbours": {"Na": "9 O (3 at 2.36, 3 at 2.82 and 3 at 2.92 Å) [3 more O at 3.27 Å]", "Sc": "6 O at 2.10 Å [ScO₆ octahedron]", "Pu": "6 O at 1.99 Å [PuO₆ octahedron]", "O": "1 Pu at 1.99 Å, 1 Sc at 2.10 Å and 3 Na (1 at 2.36, 1 at 2.82 and 1 at 2.92 Å)"}, "shortest_distances_of_other_pairs_Å": {"Na–Pu": 3.43, "Na–Sc": 3.43, "Na–Na": 3.94, "Sc–Pu": 3.99}, "lowest_mixture_of_other_formulas": [{"formula": "Na2PuO4", "space_group": "Pbam", "share_of_atoms": 0.7, "formation_energy_eV_per_atom": -2.465, "structure_is_by_analogy": true}, {"formula": "Sc2O3", "space_group": "Ia-3", "share_of_atoms": 0.25, "formation_energy_eV_per_atom": -3.857, "structure_is_from": "the Materials Project"}, {"formula": "O2", "space_group": "C2/m", "share_of_atoms": 0.05, "formation_energy_eV_per_atom": -0.028, "structure_is_from": "the Materials Project"}], "energy_above_that_mixture_meV_per_atom": 33}, "run_times": {"relaxation_and_ground_state": ["The learned potential PET-OMat, first guess at the structure, which DFT may not use (10 atoms): 8 s on 4 vCPUs (Intel Xeon).", "r²SCAN single point, 4 runs: from 9 s (10 atoms, 4×4×4 k-mesh, light settings) to 23 s (20 atoms, 32 k-points, spin-polarised, light settings) on 4 vCPUs (Intel Xeon), summing to 62 s.", "r²SCAN single point, 9 runs (spin-polarised): from 7 s (10 atoms, 4×4×4 k-mesh) to 30 s (20 atoms, 196 k-points) on 16 vCPUs, summing to 2.1 min.", "r²SCAN relaxation (10 atoms, 4×4×4 k-mesh, spin-polarised, 6 steps): 48 s on 4 vCPUs (Intel Xeon).", "r²SCAN single point with band energies, 3 runs (20 atoms, 196 k-points, spin-polarised): from 32 s (bands at 19 k-points) to 55 s (bands at 64 k-points) on 16 vCPUs (Intel Xeon), summing to 2.1 min.", "r²SCAN single point with band energies (20 atoms, 32 k-points, bands at 12 k-points, spin-polarised): 63 s on 4 vCPUs (Intel Xeon).", "r²SCAN+SOC single point with band energies, 2 runs (20 atoms, 32 k-points): 48 s (bands at 12 k-points) and 4.7 min (with a search for the band edges over many further k-points) on 16 vCPUs (AMD EPYC).", "Together these used 2.8 vCPU-hours."]}}